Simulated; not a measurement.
{"formula": "SrSn3S4", "space_group": "Pm", "property": "large polarons", "method": {"name": "r²SCAN+rVV10, by Fröhlich's model and Feynman's solution of it, from the band masses, the Born charges and the vibrations at Γ, with the response to a field in r²SCAN", "program": "dft", "known_error": "In our tests on six simple semiconductors and halides, the electrons' coupling lay within 20% of the value that follows from measurements in five (listed by Devreese, arXiv:cond-mat/0004497) and was half of it in CuCl (whose measured phonon we took from memory), and holes, edges of d or f bands and compounds of Pb, Bi or Po weren't tested."}, "notes": ["Spin–orbit coupling is left out. Where an edge is made of the levels of Sn, other than s levels, it can change that carrier's mass severalfold, and the other values change with the mass.", "Masses are in electron masses, at the polar phonons' energy from each band edge, and α is the Fröhlich coupling. The model leaves out short-range forces, which can trap a carrier whatever its α.", "Here k is in the reciprocal vectors of the cell that is given."], "caution": "Some of these results are doubtful; see the notes after them.", "values": {"electron_frohlich_coupling": 0.641, "electron_polaron_binding_meV": 18, "electron_polaron_mass_m_e": 0.27, "hole_frohlich_coupling": 0.832, "hole_polaron_binding_meV": 23, "hole_polaron_mass_m_e": 0.38, "mean_longitudinal_polar_phonon_meV": 28}, "structure": {"cell": {"a": 4.332, "b": 4.044, "c": 11.374, "beta": 92.04}, "sites": [["Sr", "1a", 0, 0, 0], ["Sn", "1a", 0.2075, 0, 0.5103], ["Sn", "1b", 0.5227, 0.5, 0.7302], ["Sn", "1b", 0.7185, 0.5, 0.2417], ["S", "1a", 0.3308, 0, 0.2518], ["S", "1a", 0.9171, 0, 0.7372], ["S", "1b", 0.4901, 0.5, 0.956], ["S", "1b", 0.8238, 0.5, 0.4628]], "relaxed_in": "r²SCAN+rVV10", "starting_structure": "a calculated one from the Open Quantum Materials Database"}, "ground_state": {"method": "r²SCAN+rVV10", "program": "dft", "energy_above_hull_meV_per_atom": 32, "magnetic_order": "none"}, "notes_on_the_results": {"notes": ["ε∞ is 10.96 and ε₀ is 29.9, and 1/ε∞ − 1/ε₀, as a mean over directions, is 0.0573. The longitudinal polar modes that screen most lie between 12 and 36 meV. One mean stands for them only roughly.", "Electrons, at a point near k = (0, 0.38, 0): the conductivity mass is 0.24, and α uses ⟨√m⟩² = 0.24. Summed over the polar modes, α is 0.64, and with a mean phonon of 28 meV the length √(ħ/2mω) is 23.8 Å. The polaron is bound by 18.0 meV, and its mass is 0.27. Another valley at a point near k = (0.46, 0, −0.26), 0.05 eV further from the gap, is left out.", "Holes, at a point near k = (0.49, 0, −0.13): the conductivity mass is 0.31, and α uses ⟨√m⟩² = 0.39. Summed over the polar modes, α is 0.83, and with a mean phonon of 28 meV the length √(ħ/2mω) is 18.7 Å. The polaron is bound by 23.3 meV, and its mass is 0.38. With the band's anisotropy, the coupling is taken to add to the polaron's mass as α = 1.07 would in a round band. By direction and band, the masses run from about 0.20 to 3.2 or more, so one mass stands for them only roughly.", "With so narrow a calculated gap, ε∞ and a light band's mass can be far off, and the polarons' values with them.", "The remaining notes are on the crystal's structure and ground state.", "At its size, the gap in r²SCAN+rVV10 is typically 20 to 40% too narrow, by our tests, and can be under half the real one."]}, "run_times": {"this_property": ["r²SCAN+rVV10 finite-difference Γ-point phonons with their ground state (8 atoms, 120 k-points): 2.1 min on 16 vCPUs (AMD EPYC).", "r²SCAN DFPT permittivity and Born charges with their ground state (8 atoms, 120 k-points, 360-point k-mesh for the density and further k-points of its own for the field's response): 6 s on one H100 GPU.", "r²SCAN+rVV10 single point with band energies, 5 runs (8 atoms, 50 k-points): from 8 s (bands at 21 k-points) to 66 s (bands at 196 k-points) on 4 vCPUs, summing to 1.9 min.", "Together these used 41 vCPU-minutes and 6 s of an H100."]}}